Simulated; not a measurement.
{"title": "A matched pair for the selective deposition of Mo: MoCl₅, with SiMe₃(NMe₂) as the inhibitor, on Mo(110) and on dried SiO₂", "precursor": "MoCl₅ [molybdenum pentachloride]", "inhibitor": "SiMe₃(NMe₂) [(dimethylamino)trimethylsilane]", "co-reactant": "H₂ [hydrogen]", "series": ["Selective deposition: MoCl₅ [molybdenum pentachloride], after SiMe₃(NMe₂) [(dimethylamino)trimethylsilane], on two surfaces. The first is bare Mo(110), and the second is each member in turn"], "method": "Plane-wave PAW DFT, on periodic slabs. Learned potentials quenched any glass and proposed the poses and paths, and r²SCAN+rVV10 refined the lowest, so it gives the structures, bond lengths and charges. The other functionals' energies are single points on those structures, with hybrids only where the slab has a gap. A lower pose or path may exist, and only a few sorts of first reaction were searched. On a layer those were up to three sorts at what is left of the surface, and one attack on the inhibitor.", "known_errors": "Such calculations failed our test of whether they predict a measured selectivity. A kinetic rule, which we fixed beforehand, turned their energies into a call of growth on one surface, on the other, or with no selectivity. It was right for 22 of 50 published cases (44%), where always saying “no selectivity” is right for 25. Of the 25 selective cases it got 6 and had 3 backwards, and it called 9 of the other 25 selective. Where all the functionals agreed it was right for 19 of 38. On 24 further cases it got 11, as does that same guess. This tests the slabs, the energies and that rule together, and says nothing of any one energy's accuracy. The simpler comparisons of rates that are given here weren't tested themselves, and neither they nor the methods' agreement should be read as a forecast of whether or where a film grows. Each surface is one small, ideal patch, which is taken to stay as it is. A rate is that of the most reactive site that was found, however scarce, so a face with few such sites can seem as reactive as one with many. Steps, grain boundaries, dirt, later reactions, the precursor's decomposition in the gas and the growth of nuclei are left out, so a ratio of first steps' rates isn't a film's selectivity. This method's transition states missed our check against measurements: r²SCAN+rVV10 put 18 of 19, mostly of small molecules on silicon and metals, lower against the gas than experiments do, and was off by 0.38 eV on average (76% of their mean size, or 3.7 decades in a rate at 250 °C), and rev-vdW-DF2 by 0.30 eV (59%). A second check judged r²SCAN+rVV10's mean errors by pass marks that we fixed beforehand. Its measurements are mostly of small molecules, and its desorptions mostly of weakly bound ones, near 200 K. The 55 free-energy barriers to desorption from metals were 22% off, mostly too high, which passes, but is no better than guessing one value for all (rev-vdW-DF2 was 30% off, mostly too low, and misses). Without Au and Ag r²SCAN+rVV10's error is 32%, which would miss. The 31 on bare oxides and graphite were 18% off, which passes (rev-vdW-DF2 was 29% off, and misses). The 20 prefactors of desorption were 1.5 decades off, mostly too high, which only just passes, but is no better than guessing one value for all. The 16 free-energy barriers to a first reaction on metals were 26% off, mostly too low, which misses (rev-vdW-DF2 was 26% off, mostly too low, and misses). The 14 free-energy barriers to a layer's decomposition on metals were 51% off, mostly too high, which misses, and is no better than guessing one value for all (rev-vdW-DF2 was 50% off, and misses). The worst was four times too high, in a perfect layer that left its fragments no free site, and 3 more layers gave no value. The 10 chances that a precursor reacts at a collision were 4.2 decades off, too high in 8, which misses, and is no better than guessing one value for all (rev-vdW-DF2 was 4.0 decades off, too high in 8, and misses). About half of those references are our estimates from the dose that saturates a face, whereas the calculation is for its best site. The 12 chances that H₂ or CH₄ reacts at a collision with a metal were 1.6 decades off, too high in 12, which passes (rev-vdW-DF2 was 1.0 decades off, too high in 10, and passes). The 43 full layers' densities were 27% off, which misses. On metals the outcome was right for 42 of 43 molecules that react on heating, and 18 of 27 that leave whole, which misses. Another 5 of its slowest cases hadn't ended. No rate was checked for a precursor of Mo, Ru or Hf, on a native oxide, or for any precursor on a layer. The dried SiO₂ slab isn't in its lowest form. The values here count from the slab as it was prepared, unless they say otherwise. ", "definitions": "Energies are electronic ones, in eV, with no zero-point term. A binding energy, a top and a reaction energy count from the surface and the molecule apart, and are negative where they lie lower. A reaction's top is its highest saddle, or what stands in for one, and its products may lie higher still. Its barrier is that top above the whole molecule's bound state, as it's given. No barrier was searched between that state and the gas or a path's start, so the desorption barrier is taken as the binding's size. A reaction's values are those of the site where its path was followed, and its product may lie lower at another. A table of the fastest reaction's rates takes each method's own fastest at each temperature. But on a layer each reaction's way in from the gas was followed too, and gives the top where it's the harder step. A layer's loss counts from the intact layer, with any co-reactant apart. It's that of one of the better-held molecules, so a weaker one may go sooner, and the last ones later. A method that has no value for it is given r²SCAN+rVV10's in the fates. Those and the uptakes are a freshly dosed layer's, before any co-reactant. A star marks what is bound to the surface, and ·H a molecule or ligand that has taken up a hydrogen.", "rates": {"about": "Rates are by transition-state theory, from each named method's energies on r²SCAN+rVV10's structures, with a value for each temperature. The spread is the range of the methods' logarithms. rev-vdW-DF2 and optB88-vdW are close kin, so their agreement shows little. Gases are ideal, with their translation, rigid rotation, symmetry number and spin. Calculated vibrations are r²SCAN+rVV10's harmonic ones, of the whole molecule and of the surface's light atoms that it engages. A small imaginary one counts as real, and any under 50 cm⁻¹ is raised to that. Vibrations from the clean face are r²SCAN+rVV10's harmonic ones for the same sort of state without the inhibitor, so they leave out any entropy that crowding takes. Estimated vibrations come from a rule of ours, which turns a gas's rigid motions into soft vibrations and is fitted to calculated ones, so their prefactors are only typical ones. On 919 calculated states, most of them outside that fit, it misses the free energy's thermal part by 12% on average (about 13-fold in a rate at 280 °C), and by far more with bulky ligands, so it's shifted to match a like calculated state where there is one. Every site is taken to cover 0.2 nm², to match the calculated one, to ignore its neighbours and to trap each molecule that strikes it while it's empty. Desorption follows from that by detailed balance. “At once” marks a constant over kT/h, about 10¹³ s⁻¹, where this theory fails and no spread is given. A reaction's rate is how fast an unreacted site is converted for good, if that were its only reaction. A product can fall back until its by-product leaves, or until a further step uses it up, which is assumed to take a second. Only the time that a site spends unreacted is counted, so a rate can exceed that step's. A reaction with no barrier, whose product lies below the bound molecule, is taken straight from the gas, with no wait as that molecule, so its rate is an upper limit. A layer's group that leaves as a molecule counts as lost only once it's in the gas. An H atom that splits off an arriving molecule on a metal is assumed not to return. The rate includes the wait for a molecule, so it can't exceed the collisions, and methods that all reach that limit may still differ on the barrier. Tunnelling, other conformers and a weakly bound molecule's free gliding are left out, so the spread isn't the whole error. These are single steps on an ideal face, and not rates of growth.", "celsius": [250, 400, 550], "pressures_Pa": {"precursor": 10, "inhibitor": 100, "co-reactant": 100}}, "surfaces": {"Mo(110)": {"is": "bare Mo(110)", "work_function_eV": {"r²SCAN+rVV10": 4.74}}, "dried SiO₂": {"is": "dried amorphous SiO₂, with strained, exposed Si and 1.4 free OH per nm²", "note": "This is one patch of 1.5 nm² of one glass, whose sites differ from each other and from other patches'. It has strained small rings, and hollows about 5 Å deep. Its two silanols are a vicinal pair, with no hydrogen bond. One top Si is strongly flattened, and may be unusually reactive.", "slab's_band_edges_from_the_vacuum_eV": {"r²SCAN+rVV10": {"highest_filled": -8.0, "lowest_empty": -2.2}, "HSE06-D3(BJ)": {"highest_filled": -8.93, "lowest_empty": -2.02}}}}, "precursor_on_the_clean_surfaces": {"Mo(110)": {"cell": "1.12 nm², 64 atoms before the gas, 3×3 k-points and 510 eV", "doubts": ["Some of these results are doubtful; see the notes after them."], "whole_molecule": {"held_by": "4 bonds between its Mo and the face's Mo and 8 bonds between its Cl and the face's Mo", "shortest_distances_Å": {"its Mo to the face's Mo": 2.58, "its Cl to the face's Mo": 2.41}, "its_most_stretched_bond": "Mo–Cl, by 16%", "bader_charge_of_the_bound_molecule_e": -1.8, "binding_energy_eV": {"r²SCAN+rVV10": -6.78, "rev-vdW-DF2": -6.31, "optB88-vdW": -6.23, "spread": "0.55 eV (8%)"}, "vibrations": "calculated", "desorption": {"log10_prefactor_per_second_at_400_C": 17.4, "log10_rate_constant_per_second": {"r²SCAN+rVV10": [-46.6, -32.3, -23.3], "rev-vdW-DF2": [-42.0, -28.8, -20.4], "optB88-vdW": [-41.3, -28.2, -19.9], "spread": [5.3, 4.1, 3.4]}}}, "fastest_reaction_by_r²SCAN+rVV10_at_400_C": {"equation": "MoCl₅ → MoCl₄* + Cl*", "doubts": ["Some of these results are doubtful; see the notes after them."], "sort": "scission of its Mo–Cl bond", "bader_charge_of_the_gas's_atoms_at_its_end_e": -2.19, "reaction_energy_eV": {"r²SCAN+rVV10": -7.56, "rev-vdW-DF2": -6.98, "optB88-vdW": -6.85, "spread": "0.71 eV (9%)"}, "vibrations": "calculated", "notes_on_the_results": {"doubts": ["No barrier was found on the path to its product, so its rate is an upper limit."]}}, "notes_on_the_results": {"doubts": ["The search for poses also met a reacted state (MoCl₅ → MoCl₃* + Cl* + Cl*) at about -7.7 eV in r²SCAN+rVV10, below the bound molecule and every product on the surface that is given. No path to it is given, so the molecule may be held more firmly than these values and rates suggest."]}}, "dried SiO₂": {"cell": "1.45 nm², 95 atoms before the gas, 1×1 k-points and 540 eV", "whole_molecule": {"held_by": "1 bond between its Cl and the face's Si and 1 bond between its Mo and the face's O", "shortest_distances_Å": {"its Cl to the face's Si": 2.3, "its Mo to the face's O": 2.22}, "its_most_stretched_bond": "Mo–Cl, by 14%", "bader_charge_of_the_bound_molecule_e": -0.01, "binding_energy_eV": {"rev-vdW-DF2": -0.77, "optB88-vdW": -1.01, "HSE06-D3(BJ)": -1.08}, "vibrations": "calculated", "desorption": {"log10_prefactor_per_second_at_400_C": 17.9, "log10_rate_constant_per_second": {"rev-vdW-DF2": ["at once", "at once"], "optB88-vdW": [9.5, 11.4, 12.6], "HSE06-D3(BJ)": [8.8, 10.9, 12.1]}}}, "fastest_reaction_by_r²SCAN+rVV10_at_400_C": {"equation": "MoCl₅ → MoCl₄* + Cl*, opening one of the face's Si–O bonds", "doubts": ["Some of these results are doubtful; see the notes after them."], "sort": "scission of its Mo–Cl bond", "bader_charge_of_the_gas's_atoms_at_its_end_e": -0.38, "reaction_energy_eV": {"r²SCAN+rVV10": -3.15, "rev-vdW-DF2": -2.7, "optB88-vdW": -3.0, "HSE06-D3(BJ)": -3.44, "spread": "0.74 eV (23%)"}, "vibrations": "calculated", "notes_on_the_results": {"doubts": ["No barrier was found on the path to its product, so its rate is an upper limit."]}}}}, "inhibitor_on_the_clean_surfaces": {"Mo(110)": {"cell": "1.12 nm², 64 atoms before the gas, 3×3 k-points and 510 eV", "whole_molecule": {"held_by": "1 bond between its N and the face's Mo", "shortest_distances_Å": {"its N to the face's Mo": 2.45}, "its_most_stretched_bond": "Si–N, by 5%", "bader_charge_of_the_bound_molecule_e": -0.12, "binding_energy_eV": {"r²SCAN+rVV10": -1.33, "rev-vdW-DF2": -1.1, "optB88-vdW": -1.15, "spread": "0.23 eV (17%)"}, "vibrations": "calculated", "desorption": {"log10_rate_constant_per_second": {"r²SCAN+rVV10": [6.1, 8.9, 10.6], "rev-vdW-DF2": [8.4, 10.6, 12.0], "optB88-vdW": [7.9, 10.3, 11.7], "spread": [2.3, 1.7, 1.4]}}}, "fastest_reaction_by_r²SCAN+rVV10_at_400_C": {"equation": "SiMe₃(NMe₂) → C₅H₁₄NSi* + H*, by C–H scission", "doubts": ["Some of these results are doubtful; see the notes after them."], "sort": "scission of one of its C–H bonds", "lengths_at_its_top_Å": {"C–H, parting": 1.43}, "bader_charge_of_the_gas's_atoms_at_its_end_e": -1.11, "reaction_energy_eV": {"r²SCAN+rVV10": -2.35, "rev-vdW-DF2": -2.03, "optB88-vdW": -1.97, "spread": "0.38 eV (16%)"}, "vibrations": "calculated", "notes_on_the_results": {"doubts": ["By r²SCAN+rVV10 at 400 °C its H could return within a second, so its rate holds only if that H is carried off.", "Its reaction energy is that of a lower form of the product, to which no way was calculated."]}}, "other_reactions": [{"equation": "SiMe₃(NMe₂) → SiC₄H₁₂N* + CH₃*", "doubts": ["Some of these results are doubtful; see the notes after them."], "r²SCAN+rVV10": {"reaction_energy_eV": -2.36}, "notes_on_the_results": {"doubts": ["At 400 °C its product mostly falls back.", "Its reaction energy is that of a lower form of the product, to which no way was calculated."]}}, {"equation": "SiMe₃(NMe₂) → SiMe₃* + NMe₂*", "doubts": ["Some of these results are doubtful; see the notes after them."], "r²SCAN+rVV10": {"reaction_energy_eV": -2.42}, "notes_on_the_results": {"doubts": ["No path was found.", "On its path the molecule comes near its periodic image, so the values include that contact."]}}]}, "dried SiO₂": {"cell": "1.45 nm², 95 atoms before the gas, 1×1 k-points and 540 eV", "whole_molecule": {"held_by": "1 bond between its N and the face's Si", "shortest_distances_Å": {"its N to the face's Si": 1.94}, "its_most_stretched_bond": "Si–N, by 7%", "bader_charge_of_the_bound_molecule_e": 0.08, "binding_energy_eV": {"rev-vdW-DF2": -1.71, "optB88-vdW": -1.95, "ωB97M-V": -1.93}, "vibrations": "calculated", "desorption": {"log10_rate_constant_per_second": {"rev-vdW-DF2": [5.0, 8.2, 10.3], "optB88-vdW": [2.7, 6.5, 8.8], "HSE06-D3(BJ)": [7.2], "ωB97M-V": [2.8, 6.6, 8.9]}}}, "fastest_reaction_by_r²SCAN+rVV10_at_400_C": {"equation": "SiMe₃(NMe₂) → SiMe₃* + NMe₂*, opening one of the face's Si–O bonds", "doubts": ["Some of these results are doubtful; see the notes after them."], "sort": "scission of its Si–NMe₂ bond", "lengths_at_its_top_Å": {"Si–N, parting": 2.02, "O–Si, parting": 2.57, "Si–O, forming": 2.04, "N–Si, forming": 1.81}, "bader_charge_of_the_gas's_atoms_at_its_end_e": 0.1, "reaction_energy_eV": {"r²SCAN+rVV10": -3.64, "rev-vdW-DF2": -3.23, "optB88-vdW": -3.58, "HSE06-D3(BJ)": -3.78, "ωB97M-V": -3.63, "spread": "0.55 eV (15%)"}, "vibrations": "calculated and estimated", "notes_on_the_results": {"doubts": ["Its top has no imaginary vibration among the atoms that were moved, so it's very flat, or needs more of the face to move.", "A path with a saddle 0.14 eV lower was passed over, for its poorer product or its other stages."]}}, "other_reactions": [{"equation": "O–H* + SiMe₃(NMe₂) → O–SiMe₃* + HNMe₂", "r²SCAN+rVV10": {"reaction_energy_with_the_by_product_in_the_gas_eV": -1.03}}]}}, "inhibitor_layers": {"Mo(110)": {"form": "a layer of SiC₅H₁₄N from SiMe₃(NMe₂), held by C–Mo and N–Mo bonds (SiMe₃(NMe₂) → SiC₅H₁₄N* + ½ H₂)", "molecules_in_the_cell": 3, "molecules_per_nm2": 2.0, "height_Å": 5.5, "bonds_to_the_face": {"C–Mo": {"for_each_molecule": 2.3, "mean_Å": 2.36}, "N–Mo": {"for_each_molecule": 1.0, "mean_Å": 2.44}}, "share_of_the_face_hidden_from_above": 0.82, "widest_opening_from_above_Å": 1.9, "widest_opening_with_one_missing_Å": 7.2, "energy_of_adding_the_first_eV": {"r²SCAN+rVV10": -1.64, "rev-vdW-DF2": -1.46, "optB88-vdW": -1.42, "spread": "0.22 eV (13%)"}, "loss_by_heat": {"equation": "C₅H₁₄NSi* → CH₂* + C₄H₁₂NSi*", "doubts": ["Only the scission of one of each molecule's Si–C bonds was searched. Its other bonds may part far sooner.", "Some of these results are doubtful; see the notes after them."], "reaction_energy_eV": {"r²SCAN+rVV10": -0.34, "rev-vdW-DF2": -0.27, "optB88-vdW": -0.13, "spread": "0.21 eV (62%)"}, "vibrations": "calculated and estimated", "log10_rate_of_crossing_its_top_per_molecule_per_second": {"r²SCAN+rVV10": [10.1, 10.6, 11.0], "rev-vdW-DF2": [10.3, 10.8, 11.1], "optB88-vdW": [9.4, 10.1, 10.5], "spread": [0.9, 0.7, 0.6]}, "notes_on_the_results": {"doubts": ["By r²SCAN+rVV10 at 400 °C its product mostly falls back, so its rate of crossing is an upper limit on its decomposing by this path.", "In C₅H₁₄NSi* → CH₂* + C₄H₁₂NSi* nothing was followed to the gas. Its products lie where the path ended, which may be far above their lowest places. So the molecule may decompose nearly as fast as it crosses that top."]}}, "loss_by_H₂": {"equation": "C₅H₁₄NSi* + H₂ → SiMe₃(NMe₂) + H*", "doubts": ["Some of these results are doubtful; see the notes after them."], "reaction_energy_with_the_by_product_in_the_gas_eV": {"r²SCAN+rVV10": 0.46, "rev-vdW-DF2": 0.46, "optB88-vdW": 0.58, "spread": "0.12 eV (26%)"}, "vibrations": "calculated", "notes_on_the_results": {"doubts": ["Its path passes through a minimum at -1.47 eV in r²SCAN+rVV10, and its rate includes the wait there, with another state's vibrations standing in for that minimum's.", "This is of H₂'s binding. The bound molecule has a bond far longer than in the gas (H–H, by 25%), so it's only loosely called whole.", "The layer is crowded, in that its weakest molecule gains 0.4 eV less than a lone one in r²SCAN+rVV10. Any one molecule's loss can relieve that, so a fast loss may only thin the layer."]}}}, "dried SiO₂": {"form": "a layer of SiC₃H₉ and C₂H₆N from SiMe₃(NMe₂), held by Si–O bonds, in which each molecule has opened one of the face's own bonds (SiMe₃(NMe₂) → SiC₃H₉* + C₂H₆N*)", "doubts": ["Some of these results are doubtful; see the notes after them."], "molecules_in_the_cell": 1, "molecules_per_nm2": 0.7, "height_Å": 3.1, "bonds_to_the_face_of_its_largest_fragment": {"Si–O": {"for_each_molecule": 1.0, "mean_Å": 1.65}}, "share_of_the_face_hidden_from_above": 0.36, "widest_opening_from_above_Å": 7.0, "face's_protons_left_in_the_cell": {"O–H": 2}, "energy_of_adding_the_first_eV": {"r²SCAN+rVV10": -3.64, "rev-vdW-DF2": -3.22, "optB88-vdW": -3.58, "HSE06-D3(BJ)": -3.79, "ωB97M-V": -3.63, "spread": "0.57 eV (16%)"}, "notes_on_the_results": {"doubts": ["The layer that we call full hides 36% of the face, not counting the face's own groups, and has an opening 7.0 Å wide. One more molecule can be added, and only our criterion on its energy stops the layer there."]}}}, "precursor_on_a_full_layer": {"dried SiO₂": {"cell": "1.45 nm², with 117 atoms in the slab and its layer, 1×1 k-points and a cutoff of 540 eV", "whole_molecule": {"held_by": "hydrogen bonding of its Cl to the face's H", "shortest_distances_Å": {"its Cl to the face's H": 2.48}, "height_of_its_Mo_above_the_undisturbed_layer's_highest_heavy_atom_Å": -0.7, "bader_charge_of_the_bound_molecule_e": -0.19, "binding_energy_eV": {"r²SCAN+rVV10": -0.88, "rev-vdW-DF2": -0.83, "optB88-vdW": -1.13, "HSE06-D3(BJ)": -0.99, "spread": "0.30 eV (34%)"}, "vibrations": "estimated", "desorption": {"log10_prefactor_per_second_at_400_C": 16.5, "log10_rate_constant_per_second": {"r²SCAN+rVV10": [9.4, 11.0, 12.0], "rev-vdW-DF2": [9.9, 11.4, 12.3], "optB88-vdW": [7.0, 9.2, 10.5], "HSE06-D3(BJ)": [8.3, 10.2, 11.3], "spread": [2.9, 2.2, 1.8]}}}, "fastest_reaction_by_r²SCAN+rVV10_at_400_C": {"equation": "MoCl₅ → MoCl₄* + Cl*", "doubts": ["Some of these results are doubtful; see the notes after them."], "sort": "scission of its Mo–Cl bond", "lengths_at_its_top_Å": {"Mo–Cl, parting": 2.49, "O–Si, parting": 2.11, "Mo–O, forming": 2.06, "Cl–Si, forming": 2.39}, "vibrations": "calculated and from the clean face and estimated", "log10_prefactor_per_second_at_400_C": 11.6, "notes_on_the_results": {"doubts": ["By r²SCAN+rVV10 at 400 °C its product mostly falls back, so its rate rests on the assumed further step, and would be higher if that is quicker."]}}, "other_reactions": [{"equation": "[C₂H₆N]* + MoCl₅ → Cl* + [C₂H₆N]MoCl₄, where the inhibitor's group is in square brackets", "r²SCAN+rVV10": {"reaction_energy_with_the_by_product_in_the_gas_eV": -0.29}}]}}, "precursor_on_a_layer_with_one_molecule_missing": {"Mo(110)": {"note": "These take the layer as given, though r²SCAN+rVV10 doesn't show it to stay at 250 or 400 or 550 °C.", "cell": "1.54 nm², with 130 atoms in the slab and its layer, 2×2 k-points and a cutoff of 510 eV", "not_searched": ["No further reaction was searched, since in the learned potential the precursor reacts freely with the face itself."], "whole_molecule": {"held_by": "bonding of its Mo to the face's Mo and bonding of its Cl to the face's Mo", "shortest_distances_Å": {"its Cl to the face's Mo": 2.45, "its Mo to the face's Mo": 2.63}, "height_of_its_Mo_above_the_undisturbed_layer's_highest_heavy_atom_Å": -2.5, "bader_charge_of_the_bound_molecule_e": -1.97, "binding_energy_eV": {"r²SCAN+rVV10": -7.35, "rev-vdW-DF2": -6.75, "optB88-vdW": -6.74, "spread": "0.61 eV (8%)"}, "vibrations": "estimated", "desorption": {"log10_prefactor_per_second_at_400_C": 18.1, "log10_rate_constant_per_second": {"r²SCAN+rVV10": [-51.4, -35.9, -26.1], "rev-vdW-DF2": [-45.7, -31.4, -22.4], "optB88-vdW": [-45.6, -31.4, -22.4], "spread": [5.8, 4.5, 3.7]}}}, "fastest_reaction_by_r²SCAN+rVV10_at_400_C": {"equation": "MoCl₅ → MoCl₄* + Cl*", "doubts": ["Some of these results are doubtful; see the notes after them."], "sort": "scission of its Mo–Cl bond", "reaction_energy_eV": {"r²SCAN+rVV10": -7.4, "rev-vdW-DF2": -6.86, "optB88-vdW": -6.82, "spread": "0.58 eV (8%)"}, "vibrations": "from the clean face and estimated", "notes_on_the_results": {"doubts": ["No barrier was found on the path to its product, so its rate is an upper limit.", "That nothing hinders its way from the gas is the learned potential's finding alone."]}}, "other_reactions": [{"equation": "MoCl₅ → its products* (Mo–Cl parted)", "doubts": ["Some of these results are doubtful; see the notes after them."], "r²SCAN+rVV10": {"reaction_energy_eV": -7.59}, "notes_on_the_results": {"doubts": ["No barrier was found.", "That nothing hinders its way from the gas is the learned potential's finding alone."]}}]}, "dried SiO₂": "The cell holds one molecule, so this is the clean surface."}, "comparison": {"about": "These are calculated steps on ideal slabs, and no forecast of whether or where a film grows, even where the methods agree. A rule that we built on such steps called 22 of 50 published cases of selective deposition rightly (44%), where always saying “no selectivity” gets 25. What follows comes from the same states as the rates above. The precursor's uptake is how often an empty site gains it for at least a second. Where the bound molecule stays that long, every collision is assumed to count, less any that a calculated saddle before that state turns back. Otherwise it's the collisions times the chance of its likeliest reaction that leaves its central atom there. It has a range where a product can fall back or carry that atom off, or where the whole molecule, if it ignored its neighbours, would fill most sites but leaves within a second, as the further step that uses that state up takes a second or no time. Where r²SCAN+rVV10 has a by-product leave within that second, its calculated exit is the further step, and gives no range. By our own criterion the inhibitor stays where a lone molecule takes the layer's form within 100 s at 100 Pa, and then can't return to the gas within a second. A form that loses an H to a metal, or an acidic one to a bare metallic nitride's N or a metal's adsorbed O (whose hop to the metal is assumed), stays instead unless it's over 0.2 eV uphill in free energy, with that H adsorbed or gone as H₂ at 0.1 Pa, and always where we lack the H's energy. The layer is then taken to be complete, unless heat removes one of its molecules, or takes one over the top of a scission on a metal (other than a β hydrogen's), within a second, which may only thin it, and the precursor then has no rate. Nor has it where a form that wouldn't last crosses such a top, or loses one of two fragments other than H, sooner than it returns to the gas. Otherwise, where no form stays the surface is taken to be clean, though a few molecules may still break there, and where only another form does, whose layer wasn't calculated, the precursor has no rate. A layer is full by our own cut-off on what a further molecule gains, and a missing molecule's site is as it was before the inhibitor came. Further bonds, cross-links and reactions of a molecule's leftover ligands are left out, and only a few sorts of loss were searched. A form that has given off a by-product is assumed not to return, though on a hydroxylated oxide it might, by taking a neighbouring OH's proton.", "the_inhibitor's_fate": {"Mo(110)": {"note": "These leave out a possible way of decomposing, which wasn't searched.", "r²SCAN+rVV10": ["thins or decomposes", "thins or decomposes", "thins or decomposes"], "rev-vdW-DF2": ["thins or decomposes", "thins or decomposes", "thins or decomposes"], "optB88-vdW": ["thins or decomposes", "thins or decomposes", "thins or decomposes"]}, "dried SiO₂": {"note": "These leave out its decomposition, which has no calculated rate.", "r²SCAN+rVV10": ["stays", "stays", "stays"], "rev-vdW-DF2": ["stays", "stays", "stays"], "optB88-vdW": ["stays", "stays", "stays"], "HSE06-D3(BJ)": ["stays", "stays", "stays"], "ωB97M-V": ["stays", "stays", "stays"]}}, "log10_of_the_precursor's_uptake_on_Mo(110)_over_that_on_dried SiO₂": {"without the inhibitor": {"r²SCAN+rVV10": [0.0, 0.0, 0.0], "rev-vdW-DF2": [0.0, 0.0, "0.0 to 1.6"], "optB88-vdW": [0.0, 0.0, 0.2], "spread": [0.0, 0.0, 1.6]}}, "at_400_C": {"without the inhibitor": "By r²SCAN+rVV10, on Mo(110) the precursor binds by 6.8 eV and stays, and is assumed to be taken up at every collision, which is an upper limit, as any barrier on its way in is left out. On dried SiO₂ the precursor is taken up by reacting (MoCl₅ → MoCl₄* + Cl*, opening one of the face's Si–O bonds), at about 10^4 s⁻¹. On dried SiO₂ DFT didn't search for a barrier on the way to that path's start, so the rate may be too high. Its calculated uptake is within tenfold on the two by all 3 methods. It's over 1 s⁻¹ on both by all 3 methods."}}, "run_times": {"about": "Measured hours of all the calculations that this pair draws on, most of which other records share. A card is a GPU.", "programs": ["dft", "dft", "PET-MAD-S 1.6.0", "simple-dftd3 1.7"], "r²SCAN+rVV10": {"core_hours": 1512.63}, "rev-vdW-DF2": {"core_hours": 119.62}, "optB88-vdW": {"core_hours": 112.63}, "HSE06-D3(BJ)": {"core_hours": 38.57, "card_hours": 0.01}, "ωB97M-V": {"core_hours": 40.35, "card_hours": 0.01}, "searches, and other runs": {"core_hours": 435.19, "card_hours": 0.18}}}